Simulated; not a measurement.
{"series": "On α-AlF₃(01-12) at its fivefold site, BCl₃ hands one Cl after another to one Al atom", "what_changes": "the number that the atom has already", "about": "These values are gathered from the members' own records, and the series may have further members that aren't given here. A pair of members is compared in the methods that have both. The methods disagree on it if two put it in opposite orders, each by more than any stated margin, and it's otherwise too close to tell if one is within that margin. Signs are counted likewise. A percentage is null where the mean size is within the margin. Agreement between methods doesn't show that they're right.", "quantities": [{"quantity": "the adsorption energy, in eV", "methods_and_checks": ["A model of a step in thermal atomic layer etching. Materials and reagents are varied systematically, so this pair needn't be a known or workable etch. A star marks what is bound to the surface. Each gas is the one written molecule, though some would condense or form dimers, as those of Al and Ga do strongly. Plane-wave PAW DFT on slabs in the DFT code, with no zero-point terms. A learned potential proposed the structures, r²SCAN+rVV10 converged them, and any other method is a single point on those. This sort missed our check against the temperatures at which chlorosilanes begin to exchange Cl for F on fluoride powders, which tests only an order. Over 14 cases, the path's highest point over the free reagent in r²SCAN+rVV10 put 16 of 22 like pairs (73%) in the measured order, where the mark was 75% and chance gives 50%. No other reagent or sort of surface was tested. Si(CH₃)₄, which doesn't react, lay above SiCl₄ on 5 of the 5 fluorides that have both values, where the mark was 5 of 6. No single step's measured barrier was found. RPBE has no dispersion term, so can put a state that dispersion binds, as it does a large adsorbed molecule, far too high. The methods' agreement is therefore also counted without it. A search with twice the effort and another seed led DFT to a highest saddle or a product over 0.1 eV lower in 8 of 28 repeated cases (by up to 1.19 eV), and to another sort of outcome in 3. On bare oxides alone, it found a lower one in 4 of 7. "], "members": [{"member": "0", "note": "F* + BCl₃ → Cl* + BFCl₂. The gas is bound as an adduct, by its B to the surface's F. Once the gas had left, the ligand moved to another atom. Its own record lists a doubt.", "r²SCAN+rVV10": -1.08, "HSE06-D3(BJ)": -0.98, "rev-vdW-DF2": -0.8, "RPBE": 0.17, "ωB97M-V": -1.07}, {"member": "1", "note": "No reliable value was found."}, {"member": "2", "note": "F* + BCl₃ → Cl* + BFCl₂. The gas is bound as an adduct, by its B to the surface's F. Once the gas had left, the ligand moved to another atom. The forms with several ligands are from one search alone. Its starting surface may be metastable. Its own record lists a doubt.", "r²SCAN+rVV10": -1.11, "HSE06-D3(BJ)": -1.04, "rev-vdW-DF2": -0.85, "RPBE": 0.13, "ωB97M-V": -1.12}], "agreement": {"margin": 0.03, "all methods but RPBE": {"on_each_member's_sign": {"agree": 2, "disagree": 0}, "on_each_pair's_order": {"agree": 0, "disagree": 0, "too_close_to_tell": 1}}, "all methods": {"on_each_member's_sign": {"agree": 0, "disagree": 2}, "on_each_pair's_order": {"agree": 0, "disagree": 0, "too_close_to_tell": 1}}, "HSE06-D3(BJ) against r²SCAN+rVV10": {"on_each_member's_sign": {"agree": 2, "disagree": 0}, "on_each_pair's_order": {"agree": 0, "disagree": 0, "too_close_to_tell": 1}, "mean_difference": 0.085, "mean_absolute_difference_as_percent_of_the_mean_size": 7.8, "mean_absolute_difference_in_changes_between_members_as_percent_of_their_mean_size": 100.0}, "rev-vdW-DF2 against r²SCAN+rVV10": {"on_each_member's_sign": {"agree": 2, "disagree": 0}, "on_each_pair's_order": {"agree": 0, "disagree": 0, "too_close_to_tell": 1}, "mean_difference": 0.27, "mean_absolute_difference_as_percent_of_the_mean_size": 24.7, "mean_absolute_difference_in_changes_between_members_as_percent_of_their_mean_size": 66.7}, "ωB97M-V against r²SCAN+rVV10": {"on_each_member's_sign": {"agree": 2, "disagree": 0}, "on_each_pair's_order": {"agree": 0, "disagree": 0, "too_close_to_tell": 1}, "mean_difference": 0.0, "mean_absolute_difference_as_percent_of_the_mean_size": 0.9, "mean_absolute_difference_in_changes_between_members_as_percent_of_their_mean_size": 66.7}, "RPBE against r²SCAN+rVV10": {"on_each_member's_sign": {"agree": 0, "disagree": 2}, "on_each_pair's_order": {"agree": 0, "disagree": 0, "too_close_to_tell": 1}, "mean_difference": 1.25, "mean_absolute_difference_as_percent_of_the_mean_size": 113.7, "mean_absolute_difference_in_changes_between_members_as_percent_of_their_mean_size": 33.3}}}, {"quantity": "the reaction energy, in eV", "methods_and_checks": ["A model of a step in thermal atomic layer etching. Materials and reagents are varied systematically, so this pair needn't be a known or workable etch. A star marks what is bound to the surface. Each gas is the one written molecule, though some would condense or form dimers, as those of Al and Ga do strongly. Plane-wave PAW DFT on slabs in the DFT code, with no zero-point terms. A learned potential proposed the structures, r²SCAN+rVV10 converged them, and any other method is a single point on those. This sort missed our check against the temperatures at which chlorosilanes begin to exchange Cl for F on fluoride powders, which tests only an order. Over 14 cases, the path's highest point over the free reagent in r²SCAN+rVV10 put 16 of 22 like pairs (73%) in the measured order, where the mark was 75% and chance gives 50%. No other reagent or sort of surface was tested. Si(CH₃)₄, which doesn't react, lay above SiCl₄ on 5 of the 5 fluorides that have both values, where the mark was 5 of 6. No single step's measured barrier was found. RPBE has no dispersion term, so can put a state that dispersion binds, as it does a large adsorbed molecule, far too high. The methods' agreement is therefore also counted without it. A search with twice the effort and another seed led DFT to a highest saddle or a product over 0.1 eV lower in 8 of 28 repeated cases (by up to 1.19 eV), and to another sort of outcome in 3. On bare oxides alone, it found a lower one in 4 of 7. "], "members": [{"member": "0", "note": "F* + BCl₃ → Cl* + BFCl₂. Once the gas had left, the ligand moved to another atom. A first search with the ligand held on the reacting atom put it 0.6 eV higher in r²SCAN+rVV10. Its own record lists a doubt.", "r²SCAN+rVV10": -0.25, "HSE06-D3(BJ)": -0.29, "rev-vdW-DF2": -0.21, "RPBE": -0.12, "ωB97M-V": -0.3}, {"member": "1", "note": "F* + BCl₃ → Cl* + BFCl₂. Once the gas had left, the ligand moved to another atom. A first search with the ligand held on the reacting atom put it 0.2 eV higher in r²SCAN+rVV10. Its starting surface may be metastable. Its own record lists a doubt.", "r²SCAN+rVV10": -0.26, "HSE06-D3(BJ)": -0.3, "rev-vdW-DF2": -0.21, "RPBE": -0.12, "ωB97M-V": -0.31}, {"member": "2", "note": "F* + BCl₃ → Cl* + BFCl₂. Once the gas had left, the ligand moved to another atom. The forms with several ligands are from one search alone. Its starting surface may be metastable. Other bonds changed too, so its value isn't this step's."}], "agreement": {"margin": 0.03, "all methods but RPBE": {"on_each_member's_sign": {"agree": 2, "disagree": 0}, "on_each_pair's_order": {"agree": 0, "disagree": 0, "too_close_to_tell": 1}}, "all methods": {"on_each_member's_sign": {"agree": 2, "disagree": 0}, "on_each_pair's_order": {"agree": 0, "disagree": 0, "too_close_to_tell": 1}}, "HSE06-D3(BJ) against r²SCAN+rVV10": {"on_each_member's_sign": {"agree": 2, "disagree": 0}, "on_each_pair's_order": {"agree": 0, "disagree": 0, "too_close_to_tell": 1}, "mean_difference": -0.04, "mean_absolute_difference_as_percent_of_the_mean_size": 15.7, "mean_absolute_difference_in_changes_between_members_as_percent_of_their_mean_size": null}, "rev-vdW-DF2 against r²SCAN+rVV10": {"on_each_member's_sign": {"agree": 2, "disagree": 0}, "on_each_pair's_order": {"agree": 0, "disagree": 0, "too_close_to_tell": 1}, "mean_difference": 0.045, "mean_absolute_difference_as_percent_of_the_mean_size": 17.6, "mean_absolute_difference_in_changes_between_members_as_percent_of_their_mean_size": null}, "ωB97M-V against r²SCAN+rVV10": {"on_each_member's_sign": {"agree": 2, "disagree": 0}, "on_each_pair's_order": {"agree": 0, "disagree": 0, "too_close_to_tell": 1}, "mean_difference": -0.05, "mean_absolute_difference_as_percent_of_the_mean_size": 19.6, "mean_absolute_difference_in_changes_between_members_as_percent_of_their_mean_size": null}, "RPBE against r²SCAN+rVV10": {"on_each_member's_sign": {"agree": 2, "disagree": 0}, "on_each_pair's_order": {"agree": 0, "disagree": 0, "too_close_to_tell": 1}, "mean_difference": 0.135, "mean_absolute_difference_as_percent_of_the_mean_size": 52.9, "mean_absolute_difference_in_changes_between_members_as_percent_of_their_mean_size": null}}}]}